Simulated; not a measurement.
{"formula": "Cu3Sn", "space_group": "Pmmn", "property": "dilute substitutional solute", "of": {"solute": "Sr"}, "method": {"name": "r²SCAN supercell, relaxed in a fixed cell and corrected for its strain", "program": "dft", "known_error": "In pure non-magnetic metals, plain r²SCAN missed 22 measured heats of solution by 0.13 eV on average and up to 0.5, 32 changes of volume by 0.6 Å³ and up to 3.8, with transition metals' the worst, and 18 bindings with a vacancy by 0.07 eV and up to 0.2, and all three heats at saturation were 0.3 to 0.7 eV too high; no compound was checked."}, "notes": ["One atom of Sr took the place of one of Sn or Cu in a supercell of 64 atoms that repeats every 10.2 Å, and the atoms were relaxed in the fixed cell. Each of three unlike sites was calculated.", "An element's sites are numbered in the order in which the structure lists them.", "The values leave out spin–orbit coupling.", "The remaining notes are on the crystal's structure and ground state.", "r²SCAN puts grey tin, the reference for Sn, about 0.1 eV per atom too far below white tin, the metal (against the real difference in Mehl et al., arXiv:2010.07168). So a metal's formation energy can be about 0.1 eV too high for each Sn atom, as our fit to measured intermetallics also finds, with a wide scatter. That changes its energy above the hull only where elemental Sn is a competing phase."], "caution": "The crystal's structure or ground state is in some doubt; see the notes after the results.", "values": {"replaces": "Sn", "heat_of_solution_from_its_element_eV": 0.95, "chemical_potential_of_the_replaced_atom_for_that_heat_from_its_element_eV": 0.0, "heat_of_solution_at_saturation_eV": 3.0, "change_of_volume_Å3_per_solute_atom": 15.7}, "structure": {"origin_choice": 2, "cell": {"a": 4.288, "b": 5.46, "c": 4.792}, "sites": [["Cu", "2a", 0.25, 0.25, 0.201], ["Cu", "4e", 0.25, 0.503, 0.6553], ["Sn", "2b", 0.25, 0.75, 0.1578]], "relaxed_in": "r²SCAN", "starting_structure": "a calculated one from the Materials Project"}, "ground_state": {"method": "r²SCAN", "program": "dft", "energy_above_hull_meV_per_atom": 32, "magnetic_order": "none"}, "notes_on_the_results": {"notes": ["Its heat of solution on Sn is 0.95 eV, counted from fcc Sr (space group Fm-3m, ferromagnetic in r²SCAN, unlike the real metal; the moments lower that metal by about 8 meV per Sr atom). By these energies the host lies above a mixture of other phases, and so can't grow in equilibrium. The conditions that those would set stand in for its growth, with a chemical potential, counted from the element at 0 K, of 0.00 eV for Sn. The heat would be 1.66 eV on Cu1 and 1.89 eV on Cu2. At saturation the heat on Sn is 3.00 eV, with chemical potentials, counted from the elements at 0 K, of −2.06 eV for Sr and 0.00 eV for Sn, in equilibrium with elemental Cu, elemental Sn and solid SrCu₉Sn₄ from the Materials Project. The higher the heat at saturation, the less dissolves. The host lies 32 meV per atom above its competing phases of other formulas, and is taken as level with them for the chemical potentials, which is a convention: setting them by the host and some of those phases could move a heat by many times that much.", "With the Sr on Sn, relaxing moves the nearest atoms: 12 Cu by 0.09 to 0.30 Å outwards. The Sr ends 0.14 Å off the site, and as nearest neighbours has 12 Cu at 2.89 to 2.96 Å. By the cell's stress and the host's bulk modulus, each atom of Sr would swell the crystal by 15.7 Å³, or 112% of a mean atom's volume. For the fixed cell's strain, 0.07 eV has been taken off its energy there. For a large misfit, larger cells changed the heats by up to 0.2 eV in our three tests, and may change them by more. This state has no moments, and no run started with one on the solute.", "On Cu1 the Sr would change the volume by +28.9 Å³, and has 8 Cu at 2.79 to 3.06 Å and 4 Sn at 2.97 to 3.04 Å. On Cu2 it would change the volume by +27.9 Å³, and has 8 Cu at 2.82 to 3.05 Å and 4 Sn at 2.95 to 3.02 Å.", "No site between the atoms was calculated. Each cell was relaxed again after the Sr had been pushed 0.3 Å off its place, so that no symmetry could hold it. That gained no more than 0.02 eV. A lower form may still have been missed. Zero-point motion and the entropy of vibrations are left out.", "The remaining notes are on the crystal's structure and ground state.", "Another structure of this formula, one from the Materials Project in space group P6_3/mmc, lies 5 meV per atom below the crystal."]}, "run_times": {"this_property": ["Choice of a supercell: 2 s on 16 vCPUs (Intel Xeon).", "r²SCAN single point (8 atoms, 1,512 k-points): 27 s on 4 vCPUs (Intel Xeon 6975P-C).", "r²SCAN single point, 8 runs: from 12 s (8 atoms, 1,512 k-points) to 4.7 min (64 atoms, 189 k-points) on 16 vCPUs (AMD EPYC), summing to 19 min.", "r²SCAN relaxation in a fixed cell, 9 runs (64 atoms, 3×3×3 k-mesh): from 60 s (4 steps) to 2.7 min (5 steps) on 16 vCPUs (AMD EPYC), summing to 16 min.", "Together these used 9.1 vCPU-hours.", "Its runs, timed or not, include those on the perfect crystal, but not any shared ones behind its elements' energies and its competing phases."]}}